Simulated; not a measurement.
{"formula": "AgIn3Sn", "space_group": "Fmmm", "property": "optical response and colour of a metal", "method": {"name": "r²SCAN", "program": "dft", "known_error": "In our tests on 21 metals, its reflectance near 633 nm missed the measured one by 4 percentage points in the median, but by 19 to 28 in copper, TiN and AuAl₂, and in an earlier test by 38 in VN."}, "notes": ["The spectrum is that of independent particles, without local fields or spin–orbit coupling. The free electrons' damping isn't calculated, but taken as 0.1 eV. The transitions between bands are smeared by 0.1 eV, and their lifetimes, which would smooth peaks and dips, are left out.", "A reflectance is a flat surface's at normal incidence, and the colour is that of its mirror reflection in daylight. They and ε are means over polarisations. The film is free-standing and has that mean ε, and the sunlight is AM1.5G. The sphere is far smaller than the wavelength, and a value for a range is a mean over photon energy.", "r²SCAN puts the filled d bands of Ag too high, so any transitions from them begin too low, in a true metal by some tenths of an eV.", "The lowest plasmon is taken as the first energy at which ε₁ rises through zero with an ε₂ under 2, or under 5 if that zero is sharp. The strongest peak of energy loss can lie far higher. Over 8 eV ε₁ often grazes zero, so the plasmon can be many eV wide, and another zero could have counted. Its energy hasn't been tested against measurement.", "The remaining notes are on the crystal's structure and ground state.", "r²SCAN puts grey tin, the reference for Sn, about 0.1 eV per atom too far below white tin, the metal (against the real difference in Mehl et al., arXiv:2010.07168). So a metal's formation energy can be about 0.1 eV too high for each Sn atom, as our fit to measured intermetallics also finds, with a wide scatter. That changes its energy above the hull only where elemental Sn is a competing phase."], "structure": {"cell": {"a": 6.327, "b": 9.389, "c": 17.12}, "sites": [["Ag", "8f", 0.25, 0.25, 0.25], ["In", "8i", 0, 0, 0.2205], ["In", "16m", 0, 0.2392, 0.4005], ["Sn", "8g", 0.2416, 0, 0]], "relaxed_in": "r²SCAN", "starting_structure": "a calculated one from the Alexandria database"}, "values": {"unscreened_plasma_energy_of_free_electrons_eV": 6.45, "least_unscreened_plasma_energy_over_polarisations_eV": 5.18, "polarisation_of_plasmon_and_onset": "along a", "lowest_plasmon_eV": 11.04, "interband_onset_eV": null, "reflectance_percent": {"450 nm": 84, "550 nm": 85, "633 nm": 86, "650 nm": 86}, "permittivity_at_633_nm": {"ε1": -35, "ε2": 18}, "interband_ε2": {"0.5 eV": 207, "0.75 eV": 120, "1 eV": 79, "1.25 eV": 52, "1.5 eV": 36, "2 eV": 17, "3 eV": 6.3, "5 eV": 1.6}, "plasmonic_quality_−ε1/ε2_at_633_nm": 1.9, "colour_CIELAB": {"L*": 94, "a*": 0, "b*": 1, "C*": 1}, "sunlight_absorbed_by_an_opaque_piece_percent": 15, "daylight_through_a_10_nm_film_percent": 17, "width_of_hyperbolic_range_eV": 0.0, "absorption_of_a_small_sphere_in_water_um2_per_um3": {"400 to 700 nm": 6.2, "700 to 1350 nm": 1.4}, "mean_interband_ε2_from_800_to_2500_nm": 89}, "ground_state": {"method": "r²SCAN", "program": "dft", "energy_above_hull_meV_per_atom": 120, "magnetic_order": "none"}, "notes_on_the_results": {"notes": ["The free electrons' plasma energy is 6.45 eV (7.8 along a, 6.0 along b and 5.2 along c). The plasmon is given for light polarised along a, where the crystal conducts best. With the transitions between bands, the lowest plasmon lies at 11.04 eV, where that polarisation's ε₁ rises through zero and ε₂, with the free electrons' part, is 0.35.", "For light polarised along a, the ε₂ of the transitions between bands is already over 1 at 0.3 eV, the lowest energy that is looked at, so no onset is given. But it falls under 1 higher up. Counting only energies below 5 eV, it stays there longest from 4.75 eV, and that stretch ends at 4.94 eV. A clear window, in which it stays under 1 just above the plasmon, is looked for only where the plasmon lies under 5 eV.", "At 633 nm, by axis, ε is −41 + 12i along a, −38 + 20i along b and −25 + 22i along c. Depending on the polarisation, it reflects 92% along a, 86% along b and 79% along c, a contrast of 13 points.", "The absorption of a small sphere of it in water has no strong, clear peak between 0.5 and 5 eV, but rises to 195 μm² per μm³ by 5 eV. The sphere's plasmon needs ε₁ near −3.5 and a small ε₂."]}, "run_times": {"this_property": ["r²SCAN single point with independent-particle optics (10 atoms, 240 k-points, 120-point k-mesh for the optics, 146 bands, k·p interpolation between the k-points): 2.8 min on 4 vCPUs (Intel Xeon)."]}}